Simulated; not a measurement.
{"series": "The ions of TiCl₂₋ₙ(NMe2)ₙ, in the gas", "what_changes": "the number of Cl ligands that NMe2 replaces, n", "about": "These values are gathered from the members' own records, and the series may have further members that aren't given here. A pair of members is compared in the methods that have both. The methods disagree on it if two put it in opposite orders, each by more than any stated margin, and it's otherwise too close to tell if one is within that margin. Signs are counted likewise. A percentage is null where the mean size is within the margin. Agreement between methods doesn't show that they're right.", "quantities": [{"quantity": "the vertical ionisation energy, in eV", "methods_and_checks": ["Single points in PySCF, in a triple-zeta basis with diffuse functions (quadruple zeta for CCSD(T)), on ωB97X-D3(BJ) structures, with a shared spin–orbit shift and, unless the value is vertical, zero-point energy. A member may never have been made. The check that follows covers only the members that are marked as within it. On 24 measured vertical ionisation energies of transition metals' compounds (d⁰ and d¹⁰ halides and oxides, metallocenes and two carbonyls), ωB97M-V is off by a mean of 0.22 eV (2.3%), which passes the limit of 5% that was set beforehand, as do its trends."], "members": [{"member": "TiCl(NMe2)", "ωB97M-V": 6.86, "PBE0-D3(BJ)": 6.84, "r²SCAN-D4": 6.82, "B2GP-PLYP-D3(BJ)": 6.81, "CCSD(T)": 6.83}, {"member": "Ti(NMe2)2", "ωB97M-V": 5.8, "PBE0-D3(BJ)": 5.82, "r²SCAN-D4": 5.83, "B2GP-PLYP-D3(BJ)": 5.73, "CCSD(T)": 5.82}], "agreement": {"margin": 0.05, "all methods": {"on_each_member's_sign": {"agree": 2, "disagree": 0}, "on_each_pair's_order": {"agree": 1, "disagree": 0}}, "PBE0-D3(BJ) against ωB97M-V": {"on_each_member's_sign": {"agree": 2, "disagree": 0}, "on_each_pair's_order": {"agree": 1, "disagree": 0}, "mean_difference": 0.0, "mean_absolute_difference_as_percent_of_the_mean_size": 0.3, "mean_absolute_difference_in_changes_between_members_as_percent_of_their_mean_size": 3.8}, "r²SCAN-D4 against ωB97M-V": {"on_each_member's_sign": {"agree": 2, "disagree": 0}, "on_each_pair's_order": {"agree": 1, "disagree": 0}, "mean_difference": -0.005, "mean_absolute_difference_as_percent_of_the_mean_size": 0.6, "mean_absolute_difference_in_changes_between_members_as_percent_of_their_mean_size": 6.6}, "B2GP-PLYP-D3(BJ) against ωB97M-V": {"on_each_member's_sign": {"agree": 2, "disagree": 0}, "on_each_pair's_order": {"agree": 1, "disagree": 0}, "mean_difference": -0.06, "mean_absolute_difference_as_percent_of_the_mean_size": 0.9, "mean_absolute_difference_in_changes_between_members_as_percent_of_their_mean_size": 1.9}, "CCSD(T) against ωB97M-V": {"on_each_member's_sign": {"agree": 2, "disagree": 0}, "on_each_pair's_order": {"agree": 1, "disagree": 0}, "mean_difference": -0.005, "mean_absolute_difference_as_percent_of_the_mean_size": 0.4, "mean_absolute_difference_in_changes_between_members_as_percent_of_their_mean_size": 4.7}}}, {"quantity": "the adiabatic ionisation energy, in eV", "methods_and_checks": ["Single points in PySCF, in a triple-zeta basis with diffuse functions (quadruple zeta for CCSD(T)), on ωB97X-D3(BJ) structures, with a shared spin–orbit shift and, unless the value is vertical, zero-point energy. A member may never have been made. Each ion has the lowest form that any start reached. Other isomers weren't searched for, and may lie lower. The check that follows covers only the members that are marked as within it. On 23 measured adiabatic ionisation energies of transition metals' compounds (small oxides, carbonyls, Cp compounds and three monofluorides), ωB97M-V is off by a mean of 0.22 eV (2.9%), which passes the limit of 5% that was set beforehand, as do its trends."], "members": [{"member": "TiCl(NMe2)", "ωB97M-V": 6.69, "PBE0-D3(BJ)": 6.68, "r²SCAN-D4": 6.66, "B2GP-PLYP-D3(BJ)": 6.6, "CCSD(T)": 6.66}, {"member": "Ti(NMe2)2", "ωB97M-V": 5.7, "PBE0-D3(BJ)": 5.73, "r²SCAN-D4": 5.77, "B2GP-PLYP-D3(BJ)": 5.66, "CCSD(T)": 5.75}], "agreement": {"margin": 0.05, "all methods": {"on_each_member's_sign": {"agree": 2, "disagree": 0}, "on_each_pair's_order": {"agree": 1, "disagree": 0}}, "PBE0-D3(BJ) against ωB97M-V": {"on_each_member's_sign": {"agree": 2, "disagree": 0}, "on_each_pair's_order": {"agree": 1, "disagree": 0}, "mean_difference": 0.01, "mean_absolute_difference_as_percent_of_the_mean_size": 0.3, "mean_absolute_difference_in_changes_between_members_as_percent_of_their_mean_size": 4.0}, "r²SCAN-D4 against ωB97M-V": {"on_each_member's_sign": {"agree": 2, "disagree": 0}, "on_each_pair's_order": {"agree": 1, "disagree": 0}, "mean_difference": 0.02, "mean_absolute_difference_as_percent_of_the_mean_size": 0.8, "mean_absolute_difference_in_changes_between_members_as_percent_of_their_mean_size": 10.1}, "B2GP-PLYP-D3(BJ) against ωB97M-V": {"on_each_member's_sign": {"agree": 2, "disagree": 0}, "on_each_pair's_order": {"agree": 1, "disagree": 0}, "mean_difference": -0.065, "mean_absolute_difference_as_percent_of_the_mean_size": 1.0, "mean_absolute_difference_in_changes_between_members_as_percent_of_their_mean_size": 5.1}, "CCSD(T) against ωB97M-V": {"on_each_member's_sign": {"agree": 2, "disagree": 0}, "on_each_pair's_order": {"agree": 1, "disagree": 0}, "mean_difference": 0.01, "mean_absolute_difference_as_percent_of_the_mean_size": 0.6, "mean_absolute_difference_in_changes_between_members_as_percent_of_their_mean_size": 8.1}}}, {"quantity": "the adiabatic electron affinity, in eV", "methods_and_checks": ["Single points in PySCF, in a triple-zeta basis with diffuse functions (quadruple zeta for CCSD(T)), on ωB97X-D3(BJ) structures, with a shared spin–orbit shift and, unless the value is vertical, zero-point energy. A member may never have been made. Each ion has the lowest form that any start reached. Other isomers weren't searched for, and may lie lower. The check that follows covers only the members that are marked as within it. On 36 measured adiabatic electron affinities of transition metals' compounds (mostly oxides and carbonyls, with only two halides), ωB97M-V is off by a mean of 0.20 eV (9.8%), which passes the limit of 12% that was set beforehand, as do its trends."], "members": [{"member": "TiCl(NMe2)", "note": "The methods disagree on the spin of TiCl(NMe2)⁻: the quartet is lower in r²SCAN-D4, by up to 0.03 eV. The relaxed TiCl(NMe2)⁻ is taken as the doublet in every method. In the reference determinant of CCSD(T), TiCl(NMe2)⁻ is a mixture of spins (⟨S²⟩ is 1.13, against 0.75 for a pure doublet), which makes CCSD(T) and B2GP-PLYP-D3(BJ) less sure.", "ωB97M-V": 0.79, "PBE0-D3(BJ)": 0.57, "r²SCAN-D4": 0.53, "B2GP-PLYP-D3(BJ)": 0.54, "CCSD(T)": 0.8}, {"member": "Ti(NMe2)2", "note": "In the reference determinant of CCSD(T), Ti(NMe2)2⁻ is a mixture of spins (⟨S²⟩ is 1.24, against 0.75 for a pure doublet), which makes CCSD(T) and B2GP-PLYP-D3(BJ) less sure.", "ωB97M-V": 0.4, "PBE0-D3(BJ)": 0.25, "r²SCAN-D4": 0.19, "B2GP-PLYP-D3(BJ)": 0.18, "CCSD(T)": 0.44}], "agreement": {"margin": 0.05, "all methods": {"on_each_member's_sign": {"agree": 2, "disagree": 0}, "on_each_pair's_order": {"agree": 1, "disagree": 0}}, "PBE0-D3(BJ) against ωB97M-V": {"on_each_member's_sign": {"agree": 2, "disagree": 0}, "on_each_pair's_order": {"agree": 1, "disagree": 0}, "mean_difference": -0.185, "mean_absolute_difference_as_percent_of_the_mean_size": 31.1, "mean_absolute_difference_in_changes_between_members_as_percent_of_their_mean_size": 17.9}, "r²SCAN-D4 against ωB97M-V": {"on_each_member's_sign": {"agree": 2, "disagree": 0}, "on_each_pair's_order": {"agree": 1, "disagree": 0}, "mean_difference": -0.235, "mean_absolute_difference_as_percent_of_the_mean_size": 39.5, "mean_absolute_difference_in_changes_between_members_as_percent_of_their_mean_size": 12.8}, "B2GP-PLYP-D3(BJ) against ωB97M-V": {"on_each_member's_sign": {"agree": 2, "disagree": 0}, "on_each_pair's_order": {"agree": 1, "disagree": 0}, "mean_difference": -0.235, "mean_absolute_difference_as_percent_of_the_mean_size": 39.5, "mean_absolute_difference_in_changes_between_members_as_percent_of_their_mean_size": 7.7}, "CCSD(T) against ωB97M-V": {"on_each_member's_sign": {"agree": 2, "disagree": 0}, "on_each_pair's_order": {"agree": 1, "disagree": 0}, "mean_difference": 0.025, "mean_absolute_difference_as_percent_of_the_mean_size": 4.2, "mean_absolute_difference_in_changes_between_members_as_percent_of_their_mean_size": 7.7}}}, {"quantity": "the peak of the total cross section for ionisation by electrons, in Å²", "methods_and_checks": ["The binary-encounter-Bethe (BEB) model, on PySCF's Hartree–Fock orbitals with its threshold moved to DFT's ionisation energy, or on G₀W₀'s levels from ωB97X-D3(BJ). Both have core potentials beyond Ne. On 1 measured peak cross section of a transition metal's compound, BEB on Hartree–Fock's levels is off by 0.30 Å² (2.0%), but that is too few to judge."], "members": [{"member": "TiCl(NMe2)", "BEB on Hartree–Fock's levels": 14.6, "BEB on G₀W₀'s levels": 16.6}, {"member": "Ti(NMe2)2", "BEB on Hartree–Fock's levels": 19.9, "BEB on G₀W₀'s levels": 23.0}], "agreement": {"BEB on G₀W₀'s levels against BEB on Hartree–Fock's levels": {"on_each_member's_sign": {"agree": 2, "disagree": 0}, "on_each_pair's_order": {"agree": 1, "disagree": 0}, "mean_difference": 2.55, "mean_absolute_difference_as_percent_of_the_mean_size": 14.8, "mean_absolute_difference_in_changes_between_members_as_percent_of_their_mean_size": 20.8}}}, {"quantity": "the mean static electronic polarisability, in Å³", "methods_and_checks": ["ωB97M-V without its VV10 term, in PySCF, with all electrons in x2c-TZVPPall and diffuse functions. The polarisability is the electronic part alone, from the dipole in small static fields. The check that follows covers only the members that are marked as within it. On 16 measured polarisabilities (of hydrides, halides, three metallocenes and OsO4), ωB97M-V is off by a mean of 0.31 Å³ (3.6%), which passes the limit of 6% that was set beforehand, as do its trends."], "members": [{"member": "TiCl(NMe2)", "ωB97M-V": 14.4}, {"member": "Ti(NMe2)2", "ωB97M-V": 20.0}]}]}